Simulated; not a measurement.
{"formula": "KCuF3", "space_group": "I4/mcm", "property": "the optical frequencies, with the atoms that move in each", "method": {"name": "lattice dynamics at Γ, starting from the crystal as relaxed in BLYP", "program": "our DFT code", "run_in": "BLYP", "as_run": ["Our DFT code calculated the vibrations at Γ by perturbation theory in BLYP, for the relaxed crystal, in its magnetic order."], "in_general": "The harmonic frequencies at the zone centre of the primitive cell are calculated in the ground state's own method and magnetic order, for a metal or an insulator. They leave out the longitudinal shift, anharmonicity and the rest of the zone, so they can't show that a crystal is stable. Against 15 or more crystals' measurements, r²SCAN's and HSE06's highest frequency was typically 2 or 3% off, more if soft. Our DFT code gives the force constants, or VASP the forces on displaced atoms, from which our own scripts take them. The scripts impose the crystal's symmetry and the acoustic sum rule, and find the modes."}, "notes": ["Our DFT code calculated the vibrations at Γ by perturbation theory in BLYP, for the relaxed crystal, in its magnetic order."], "caution": "Some of these results are doubtful; see the notes after them.", "values": {"lowest_optical_vibration_at_Γ_in_cm⁻¹": 12, "highest_vibration_at_Γ_without_the_longitudinal_shift_in_cm⁻¹": 455}, "structure": {"cell": {"a": 6.087, "c": 7.968}, "sites": [["K", "4a", 0, 0, 0.25], ["Cu", "4d", 0, 0.5, 0], ["F", "4b", 0, 0.5, 0.25], ["F", "8h", 0.222, 0.722, 0]], "relaxed_in": "BLYP", "starting_structure": "a measured one from the Crystallography Open Database"}, "notes_on_the_results": {"notes": ["Optical vibrations at Γ in cm⁻¹, each with the element that has the largest share of its kinetic energy: 12 (×2, 99% F), 40 (100% F), 97 (×2, 73% K), 99 (75% K), 102 (×2, 98% K), 117 (97% K), 127 (×2, 51% F), 164 (90% F), 168 (×2, 59% F), 188 (97% F), 222 (×2, 69% F), 223 (67% F), 232 (×2, 99% F), 269 (90% Cu), 272 (100% F), 312 (100% F), 427 (100% F), 430 (85% F), 455 (×2, 66% F). In a polar crystal these are the transverse frequencies.", "The lowest frequency is too near zero to tell whether the crystal would distort, since for such a vibration a real one under 20 cm⁻¹ can't be told from an imaginary one.", "Each element's frequency in cm⁻¹, if one of its atoms moved in every primitive cell, all in step, with the other atoms held, as a root mean square over sites and directions: K 98, Cu 233 and F 249. The root mean square of all the frequencies at Γ, with the three acoustic ones as zero, is 223 cm⁻¹."], "on_the_method": {"caveats": ["The lowest frequency is too near zero to tell whether the crystal would distort, since for such a vibration a real one under 20 cm⁻¹ can't be told from an imaginary one."]}}, "run_times": {"this_calculation": ["Our DFT code, BLYP DFPT Γ-point phonons with their ground state, 2 runs (20 atoms, spin-polarised): 5.4 min (150 k-points) and 1.7 h (490 k-points) on 16 vCPUs (AMD EPYC)."]}}